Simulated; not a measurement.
{"formula": "LaCuMg2S4", "space_group": "Cmcm", "property": "effective masses", "method": {"name": "r²SCAN without spin–orbit coupling or phonons, as the bare bands' conductivity masses, averaged over each edge's carriers at 300 K", "program": "The DFT code and BoltzTraP2 26.3.1", "known_error": "In our tests against HSE06 with spin–orbit coupling, r²SCAN's mean masses were 8% off for the electrons of 12 semiconductors and 13% off for the holes of nine, which were mostly too light."}, "notes": ["A carrier's mass is the harmonic mean over directions.", "The distance to the next band is the least at one k-point, among the states within 0.1 eV of the edge.", "Coordinates of k are in the reciprocal axes of the conventional cell.", "The remaining notes are on the crystal's structure and ground state.", "r²SCAN puts Cu's and Ag's filled d levels too high, so such a compound's gap is typically 0.6 to 1.1 eV too narrow, and can close."], "values": {"electron_mass_mₑ": 0.54, "electron_masses_by_direction_mₑ": {"along b": 0.47, "along a": 0.52, "along c": 0.66}, "electron_density_of_states_mass_mₑ": 0.52, "effective_density_of_conduction_states_at_300_K_per_cm3": 9.4e+18, "conduction_bottom_at": "zone-boundary point k = (0, 1, 0)", "distance_to_the_next_conduction_band_eV": 0.33, "hole_mass_mₑ": 1.1, "hole_masses_by_direction_mₑ": {"along a": 0.73, "along b": 1.3, "along c": 1.5}, "hole_density_of_states_mass_mₑ": 1.1, "effective_density_of_valence_states_at_300_K_per_cm3": 2.7e+19, "valence_top_at": "Γ", "distance_to_the_next_valence_band_eV": 0.01}, "structure": {"cell": {"a": 3.839, "b": 12.507, "c": 12.87}, "sites": [["La", "4c", 0, 0.1184, 0.25], ["Cu", "4c", 0, 0.8491, 0.25], ["Mg", "8f", 0, 0.3733, 0.0553], ["S", "4a", 0, 0, 0], ["S", "4c", 0, 0.4464, 0.25], ["S", "8f", 0, 0.2711, 0.6143]], "relaxed_in": "r²SCAN", "starting_structure": "a calculated one from the Alexandria database"}, "ground_state": {"method": "r²SCAN", "program": "dft", "energy_above_hull_meV_per_atom": 42, "magnetic_order": "none"}, "run_times": {"this_property": ["r²SCAN single point with band energies, 5 runs (16 atoms, 40 k-points): from 12 s (bands at 50 k-points) to 55 s (bands at 320 k-points) on 16 vCPUs, summing to 2.6 min.", "r²SCAN single point with band energies (16 atoms, 40 k-points, bands at 21 k-points): 24 s on 4 vCPUs (AMD EPYC).", "BoltzTraP2, band interpolation and Boltzmann transport (16 atoms, 6 bands, 403 irreducible k-points): 13 s on 4 vCPUs (AMD EPYC).", "Together these used 45 vCPU-minutes."]}}